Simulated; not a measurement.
{"formula": "Tl2SeO4", "space_group": "Pnma", "property": "orbital make-up of the electronic states", "method": {"name": "r²SCAN, with Löwdin's projections of the states", "program": "our DFT code", "known_error": "In our tests on 61 crystals, our DFT code and VASP agreed within 0.05 eV on a centre and 1 point on a share nine times in ten, but another choice of orbitals often changes a share by 10 to 60% of itself, and typically moves a centre by 0.1 eV, or by 0.3 for an early metal's d and 0.7 for a metal's p."}, "notes": ["Our DFT code projects the states on free atoms' orbitals, made orthogonal by Löwdin's method, and our own script averages over energy, so counts and shares are approximate.", "A shell's centre is the mean energy of the middle 80% of its filled states, over all its element's atoms, and its marks are the means around their 10% and 90% points. Its count includes its share of the bonds, so a formally empty shell has one too.", "What a shell has below the lowest energy that is counted, as in the 2s bands of N, O and F, is left out, so its count can be short.", "Energies are from the valence-band top, and states are counted down to −12 eV, or −17 for Tl 6s. A shell may have gaps between its marks, so its centre is a mean and needn't be a level. Weight in a distant band can pull a mark far out, and the centre too.", "The shares of the highest filled and the lowest empty state are means over any states that are degenerate with them. Those within 0.3 eV can differ, since a flatter band nearby can outweigh that state.", "The rest of the states lies in shells that aren't named, such as most elements' outer s, or in no orbital, as between the atoms.", "These states are calculated without spin–orbit coupling, which would split Se 4p and Tl 6p.", "The remaining notes are on the crystal's structure and ground state.", "The gap in r²SCAN is typically 20 to 30% too narrow, by our tests.", "With spin–orbit coupling a gap in r²SCAN is usually too narrow, so it needn't be nearer the real one than the gap without."], "caution": "The crystal's structure or ground state is in some doubt; see the notes after the results.", "structure": {"cell": {"a": 8.008, "b": 5.873, "c": 11.26}, "sites": [["Tl", "4c", 0.0156, 0.25, 0.2226], ["Tl", "4c", 0.3251, 0.25, 0.9184], ["Se", "4c", 0.2932, 0.25, 0.5712], ["O", "4c", 0.2541, 0.25, 0.4265], ["O", "4c", 0.4951, 0.25, 0.5986], ["O", "8d", 0.2074, 0.0176, 0.6275]], "relaxed_in": "r²SCAN", "starting_structure": "a calculated one from the Materials Project"}, "values": {"filled_shells": {"Tl 6s": {"electrons_per_atom": 1.9, "centre_eV": -2.38, "lower_mark_eV": -4.7, "upper_mark_eV": -0.3}, "Tl 6p": {"electrons_per_atom": 0.5, "centre_eV": -3.0, "lower_mark_eV": -6.7, "upper_mark_eV": -0.9}, "Se 4p": {"electrons_per_atom": 1.4, "centre_eV": -5.48, "lower_mark_eV": -5.8, "upper_mark_eV": -4.0}, "O 2p": {"electrons_per_atom": 4.8, "centre_eV": -2.37, "lower_mark_eV": -6.0, "upper_mark_eV": -0.7}}, "shares_within_0.3_eV_of_the_valence_band_top_percent": {"O 2p": 62, "Tl 6s": 34, "Tl 6p": 1, "the rest": 2}, "shares_within_0.3_eV_of_the_conduction_band_bottom_percent": {"Tl 6p": 62, "O 2p": 15, "Tl 6s": 3, "Se 4p": 1, "the rest": 18}, "shares_of_the_highest_filled_state_percent": {"O 2p": 63, "Tl 6s": 34, "Tl 6p": 1, "the rest": 2}, "shares_of_the_lowest_empty_state_percent": {"Tl 6p": 68, "O 2p": 14, "Se 4p": 1, "the rest": 16}}, "ground_state": {"method": "r²SCAN", "program": "our DFT code", "energy_above_hull_meV_per_atom": 0, "magnetic_order": "none"}, "notes_on_the_results": {"notes": ["The remaining notes are on the crystal's structure and ground state.", "The ground state's band edges weren't searched for again with spin–orbit coupling, so its gap with that may be too wide."]}, "run_times": {"this_property": ["Our DFT code, r²SCAN single point with density of states (28 atoms, 45 k-points, 350-point k-mesh for the density of states): 43 s on 16 vCPUs (AMD EPYC)."]}}